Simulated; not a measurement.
{"formula": "Ti4WPd3", "space_group": "P4/mmm", "property": "relaxed structure and formation energy", "method": {"name": "r²SCAN", "program": "dft", "known_error": "On alloys and other crystals with few anions or none in our tests, it missed measured formation enthalpies by 0.05 eV per atom and volumes by 1.5% on average. Its competing phases and elements may have used any of our builds. Put on one zero, their energies agreed within 0.13 meV per atom in nine of ten, but about one magnetic run in fifty ended in another state."}, "notes": ["DFT took every step of the relaxation. No distortion of lower symmetry was looked for, except any that an order of spins or orbitals brings, so the crystal may be unstable against one.", "The values with spin–orbit coupling rest on a further run, with no atom moved and the spins started along c. All the others leave it out.", "The hull is built from a list of measured and predicted phases of these elements, in the same method. Most of those were relaxed by a learned potential and then loosely by DFT, which in a few left the potential's cell as it was.", "In our tests the cohesive energies of 22 transition metals missed by 0.4 eV per atom on average, and a compound carries its elements' errors in proportion.", "The states at the Fermi level are averaged over about 0.1 eV.", "A label such as Ti1 counts that element's sites, in the structure's order.", "The formation energy is relative to ω-Ti (lower in r²SCAN than its usual form), bcc W and fcc Pd (ferromagnetic in r²SCAN, unlike the real metal; the moments lower that metal by about 10 meV per Pd atom).", "Our list of phases has no other structure of this formula, so none was compared.", "r²SCAN can give a metal moments that are too large, or that the real one lacks, and can choose the wrong order."], "caution": "Some of these results are doubtful; see the notes after them.", "values": {"formation_energy_eV_per_atom": -0.401, "energy_above_hull_meV_per_atom": 53, "cohesive_energy_eV_per_atom": 5.28, "band_gap_eV": 0.0, "states_at_fermi_level_per_eV_per_atom": 0.83, "unenhanced_sommerfeld_coefficient_mJ_per_K2_per_mol_of_atoms": 1.97, "density_g_per_cm3": 9.12, "volume_Å3_per_atom": 15.81, "magnetic_order": "antiferromagnetic", "kind_of_order_is_decided_in_this_method": true, "net_moment_μB_per_formula_unit": 0.0, "formation_energy_with_spin_orbit_eV_per_atom": -0.396, "band_gap_with_spin_orbit_eV": 0.0, "states_at_fermi_level_with_spin_orbit_per_eV_per_atom": 0.86, "dimensions_of_bonding": 3, "is_polar": false, "nearest_neighbours_Å": {"Ti–W": 2.68, "Ti–Pd": 2.74}, "neighbours": {"Ti1": "4 W at 2.68 Å, 4 Pd at 2.74 Å and 6 Ti (4 at 3.09, 1 at 3.11 and 1 at 3.38 Å)", "Ti2": "8 Pd (4 at 2.76 and 4 at 2.78 Å) and 6 Ti (4 at 3.09, 1 at 3.38 and 1 at 3.39 Å)", "W": "8 Ti at 2.68 Å, 4 W at 3.09 Å and 2 Pd at 3.22 Å", "Pd1": "8 Ti at 2.76 Å and 4 Pd at 3.09 Å", "Pd2": "8 Ti (4 at 2.74 and 4 at 2.78 Å), 4 Pd at 3.09 Å and 1 W at 3.22 Å"}, "lowest_mixture_of_other_formulas": [{"formula": "Ti2WPd", "space_group": "P4/mmm", "share_of_atoms": 0.5, "formation_energy_eV_per_atom": -0.352, "structure_is_from": "OQMD"}, {"formula": "Ti2Pd3", "space_group": "Cmcm", "share_of_atoms": 0.312, "formation_energy_eV_per_atom": -0.616, "structure_is_from": "the Materials Project"}, {"formula": "Ti2Pd", "space_group": "I4/mmm", "share_of_atoms": 0.188, "formation_energy_eV_per_atom": -0.453, "structure_is_from": "the Materials Project"}], "energy_above_that_mixture_meV_per_atom": 53}, "structure": {"cell": {"a": 3.088, "c": 13.266}, "sites": [["Ti", "2g", 0, 0, 0.1174], ["Ti", "2g", 0, 0, 0.3722], ["W", "1c", 0.5, 0.5, 0], ["Pd", "1d", 0.5, 0.5, 0.5], ["Pd", "2h", 0.5, 0.5, 0.2424]], "relaxed_in": "r²SCAN", "before_relaxation": {"source": "a calculated one from the Alexandria database", "space_group": "P4/mmm", "cell": {"a": 3.109, "c": 13.253}, "sites": [["Ti", "2g", 0, 0, 0.117], ["Ti", "2g", 0, 0, 0.3723], ["W", "1c", 0.5, 0.5, 0], ["Pd", "1d", 0.5, 0.5, 0.5], ["Pd", "2h", 0.5, 0.5, 0.2448]]}}, "notes_on_the_results": {"notes": ["Started from a learned potential's guess instead, DFT relaxes the crystal into another form, which isn't clearly lower."]}, "run_times": {"relaxation_and_ground_state": ["The learned potential PET-MAD, first guess at the structure, which DFT may not use (8 atoms): 15 s on 4 vCPUs (AMD EPYC).", "r²SCAN single point, 16 runs: from 9 s (8 atoms, 392 k-points, light settings) to 45 s (8 atoms, 676 k-points, spin-polarised) on 4 vCPUs (AMD EPYC), summing to 5.3 min.", "r²SCAN single point, 15 runs (spin-polarised): from 10 s (16 atoms, 196 k-points, light settings) to 47 s (16 atoms, 512 k-points) on 16 vCPUs, summing to 4.9 min.", "r²SCAN relaxation, 5 runs (spin-polarised): from 9 s (8 atoms, 288 k-points, 4 steps) to 74 s (16 atoms, 512 k-points, 5 steps) on 16 vCPUs (AMD EPYC), summing to 2.8 min.", "r²SCAN relaxation (8 atoms, 128 k-points, spin-polarised, 4 steps): 18 s on 4 vCPUs (AMD EPYC).", "r²SCAN single point (8 atoms, 392 k-points, spin-polarised, light settings): 3.6 min on 4 vCPUs (AMD EPYC).", "r²SCAN single point, 7 runs (16 atoms, spin-polarised, light settings): from 17 s (200 k-points) to 2.3 min (216 k-points) on 16 vCPUs (AMD EPYC), summing to 5.0 min.", "r²SCAN single point with band energies (8 atoms, 676 k-points, bands at 198 k-points, spin-polarised): 24 s on 16 vCPUs (AMD EPYC).", "r²SCAN single point with density of states (8 atoms, 200 k-points, 1,600-point k-mesh for the density of states, spin-polarised): 18 s on 16 vCPUs (AMD EPYC).", "r²SCAN+SOC single point with density of states (8 atoms, 200 k-points, 1,600-point k-mesh for the density of states): 39 s on 16 vCPUs (AMD EPYC).", "Together these used 4.4 vCPU-hours."]}}